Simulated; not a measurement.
{"formula": "YbPtZn", "space_group": "Pnma", "property": "electric field gradients and quadrupole couplings", "method": {"name": "r²SCAN", "program": "dft", "known_error": "These runs use's own PAW data, which differ from the ground state's."}, "notes": ["The gradients are for atoms at rest. Vzz is the tensor's principal value of largest size. A coupling is the size of eQVzz/h, for the isotope's tabulated quadrupole moment Q (Stone, IAEA, INDC(NDS)-0833, 2021).", "Spin–orbit coupling is left out, which can move the gradients at and beside Yb and Pt. In our tests it moved some heavy elements' by next to nothing, and Bi's in Bi₂Se₃ by over half.", "We haven't compared a gradient at Pt with measurement, so the known error doesn't cover it.", "The remaining notes are on the crystal's structure and ground state.", "r²SCAN binds trivalent Yb too weakly, by about 0.6 eV for each Yb atom beyond its usual error, and divalent YbCl₂ by 0.4, in our tests against measurement. It also puts Yb's filled 4f levels too high, which narrows the gap of a compound of divalent Yb or closes it."], "caution": "Some of these results are doubtful; see the notes after them.", "values": {"sites": {"Yb": {"Vzz_1e21_V_per_m2": null}, "Pt": {"Vzz_1e21_V_per_m2": 16.6, "asymmetry": 0.71, "Vzz_axis": "at 86° to its shortest bond (to Zn)"}, "Zn": {"Vzz_1e21_V_per_m2": -2.53, "asymmetry": 0.77, "isotope": "67Zn", "quadrupole_coupling_size_MHz": 7.47, "highest_NQR_line_MHz": 2.05}}}, "structure": {"cell": {"a": 6.936, "b": 4.197, "c": 7.872}, "sites": [["Yb", "4c", 0.0243, 0.25, 0.1879], ["Pt", "4c", 0.2716, 0.25, 0.8862], ["Zn", "4c", 0.1522, 0.25, 0.5704]], "relaxed_in": "r²SCAN", "starting_structure": "a calculated one from the Materials Project"}, "ground_state": {"method": "r²SCAN", "program": "dft", "energy_above_hull_meV_per_atom": 0, "magnetic_order": "none"}, "notes_on_the_results": {"notes": ["In 10²¹ V/m², Vzz comes out as +7.25 (asymmetry 0.11) at Yb. That isn't given as a value, since the f shell may be partly filled, and this calculation can't be relied on for which of its orbitals are filled.", "By Löwdin's projections in the DFT code, Pt's d orbitals hold 9.21 electrons, and dxy + dx²−y² − (dxz + dyz)/2 − dz² is +0.01, with z along the axis of Vzz. These counts move charge from anions to cations, so they compare only between sites with like neighbours, and to about 0.03 electron. A positive imbalance makes Vzz more positive, but uneven p orbitals, which aren't counted, often outweigh it.", "The gradient at Pt is what is left of large parts that cancel.", "At Zn, a coarser mesh of k-points may change the gradient by up to a quarter, or by 0.04 × 10²¹ V/m² where it is small.", "The remaining notes are on the crystal's structure and ground state.", "Spin–orbit coupling takes the ground state's density of states at the Fermi level from 0.65 to 1.42 per eV per atom. So large a change may come from a sharp peak, and is then unreliable."]}, "run_times": {"this_property": ["r²SCAN single point with electric field gradients (12 atoms, 792 k-points): 1.9 min on 4 vCPUs (Intel Xeon).", "r²SCAN single point with electric field gradients on a coarser k-mesh as a check (12 atoms, 400 k-points): 93 s on 4 vCPUs (Intel Xeon).", "r²SCAN single point (12 atoms, 400 k-points): 26 s on 16 vCPUs (AMD EPYC).", "Together these used 21 vCPU-minutes."]}}